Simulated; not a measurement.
{"formula": "SnSe2", "space_group": "R-3m", "property": "band gap under pressure", "method": {"name": "r²SCAN+rVV10, from cells of slightly less and more volume with the shape and atoms relaxed, at 0 K", "program": "dft", "known_error": "In our tests of r²SCAN on nine mostly stiff crystals without moments, the gap's dE/d ln V was on average 1.0 eV from the measured one and its dE/dP 7 meV per GPa, though a soft crystal's error per GPa can be many times that."}, "notes": ["Its molecules, chains or layers are only weakly bound to one another, so the modulus, and any slope per GPa, is rough.", "The slopes leave out spin–orbit coupling, which can change them."], "caution": "The crystal's structure or ground state is in some doubt; see the notes after the results.", "structure": {"cell": {"a": 3.824, "c": 19.029}, "sites": [["Sn", "3a", 0, 0, 0], ["Se", "6c", 0, 0, 0.2506]], "relaxed_in": "r²SCAN+rVV10", "starting_structure": "a calculated one from the Alexandria database"}, "values": {"gap_slope_with_pressure_meV_per_GPa": -214, "gap_slope_with_log_volume_eV": 4.93, "least_direct_gap_slope_with_log_volume_eV": 4.56, "hydrostatic_bulk_modulus_GPa": 23.0}, "ground_state": {"method": "r²SCAN+rVV10", "program": "dft", "energy_above_hull_meV_per_atom": 6, "band_gap_eV": 0.55, "band_gap_with_spin_orbit_eV": 0.56, "magnetic_order": "none"}, "notes_on_the_results": {"notes": ["With 2% less and more volume (steps of 0.02 in ln V), and the shape and atoms relaxed, the pressure changes by +0.51 and −0.41 GPa, which is a bulk modulus of 23.0 GPa. Each 1% of volume changes a by 0.10% and c by 0.80%.", "The r²SCAN+rVV10 gap changes by −101 meV when squeezed and by +96 meV when stretched, so dE/d ln V is 4.93 eV and dE/dP is −213.9 meV per GPa.", "The least direct gap changes by −93 meV when squeezed and by +90 meV when stretched, so its dE/d ln V is 4.56 eV and its dE/dP is −197.8 meV per GPa.", "The remaining notes are on the crystal's structure and ground state.", "The crystal's relaxation began in space group C2/m with 3 atoms in the primitive cell, and ended within 0.03 Å of the higher symmetry of space group R-3m.", "The crystal lies 6 meV per atom above another structure of this formula, a measured one (COD 1548807) in space group P-3m1.", "At its size, the gap in r²SCAN+rVV10 is typically 20 to 40% too narrow, by our tests, and can be under half the real one."]}, "run_times": {"this_property": ["r²SCAN+rVV10 relaxation in a fixed cell, 5 runs (3 atoms, 500 k-points): from 5 s (1 step) to 9 s (3 steps) on 4 vCPUs (AMD EPYC), summing to 36 s.", "r²SCAN+rVV10 single point with band energies, 3 runs (3 atoms, 256 k-points, bands at 37 k-points): 5 to 6 s each on 4 vCPUs (AMD EPYC), summing to 17 s.", "Together these used 3.5 vCPU-minutes."]}}